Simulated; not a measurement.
{"formula": "Yb2Ti2O7", "space_group": "Fd-3m", "property": "the elastic constants, and the bulk, shear and Young's moduli, in a hybrid", "method": {"name": "small strains in a hybrid, starting from the crystal as relaxed in HSEsol", "program": "dft", "run_in": "HSEsol", "as_run": ["The DFT code strained the relaxed crystal in HSEsol. Its stresses aren't corrected for its coarse k-mesh, since r²SCAN may not hold this insulator's state."], "in_general": "The crystal is strained slightly along each independent direction, in the hybrid that relaxed it and its own magnetic order. Each cell's atoms are relaxed on a coarse k-mesh, and r²SCAN's change of stress on a fine one corrects for that, except in a magnetic or correlated insulator, or where a strain nearly closes r²SCAN's gap. The moduli are Hill's means at 0 K. The DFT code relaxes the crystal and each strained cell's atoms, and gives the stresses. Our own scripts combine them and fit the constants."}, "caution": "Some of these results are doubtful; see the notes after them.", "values": {"bulk_modulus_in_GPa": 222, "shear_modulus_in_GPa": 120, "Young's_modulus_in_GPa": 304}, "structure": {"origin_choice": 2, "cell": {"a": 9.925}, "sites": [["Yb", "16c", 0, 0, 0], ["Ti", "16d", 0.5, 0.5, 0.5], ["O", "8a", 0.125, 0.125, 0.125], ["O", "48f", 0.4184, 0.125, 0.125]], "relaxed_in": "HSEsol", "starting_structure": "a measured one from the Crystallography Open Database"}, "notes_on_the_results": {"notes": ["The DFT code strained the relaxed crystal in HSEsol. Its stresses aren't corrected for its coarse k-mesh, since r²SCAN may not hold this insulator's state.", "Elastic constants in GPa (atoms relaxed under strains of about 1%): C₁₁ = 397, C₁₂ = 135, C₄₄ = 112.", "A polycrystal, by Hill's mean: bulk modulus 222 GPa, shear modulus 120 GPa, Young's modulus 304 GPa, Poisson's ratio 0.27."]}, "run_times": {"this_calculation": ["HSEsol relaxation in a fixed cell for the elastic constants, 3 runs (22 atoms, 3×3×3 k-mesh, spin-polarised): from 4.5 min (3 steps) to 21 min (6 steps) on 16 vCPUs (Intel Xeon), summing to 43 min."]}}